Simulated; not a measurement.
{"formula": "CsYFe2Cl8", "space_group": "P-1", "property": "band gap", "method": {"name": "HSE06, without phonons or spin–orbit coupling", "program": "dft", "known_error": "In our tests on 44 magnetic insulators of 3d metals, HSE06 missed the measured gap, mostly an edge of absorption, by 0.7 eV on average, and was usually too wide."}, "notes": ["Excitations within a partly filled d shell can absorb light far below this gap.", "Coordinates of k are in the reciprocal axes of the conventional cell.", "The remaining notes are on the crystal's structure and ground state.", "r²SCAN+U+rVV10 can choose the wrong magnetic order, or give one to a crystal that really has none.", "With a U, an order of the d orbitals can distort a crystal far more than it really does."], "caution": "The crystal's structure or ground state is in some doubt; see the notes after the results.", "values": {"band_gap_eV": 3.68, "gap_type": "indirect", "valence_top_at": "Γ", "conduction_bottom_at": "zone-boundary point k = (0.5, 0.5, 0.5)", "least_direct_gap_eV": 3.72, "least_direct_gap_at": "zone-boundary point k = (0.5, 0.5, 0.5)", "sizes_of_the_largest_moments_within_atomic_spheres_μB": {"Fe": 3.46}}, "structure": {"cell": {"a": 6.408, "b": 6.417, "c": 9.862, "alpha": 89.82, "beta": 72.02, "gamma": 60.39}, "sites": [["Cs", "1a", 0, 0, 0], ["Y", "1g", 0, 0.5, 0.5], ["Fe", "2i", 0.4957, 0.7582, 0.2431], ["Cl", "2i", 0.094, 0.7917, 0.3349], ["Cl", "2i", 0.2226, 0.5649, 0.6669], ["Cl", "2i", 0.3313, 0.3344, 0.9982], ["Cl", "2i", 0.4469, 0.1201, 0.3385]], "relaxed_in": "r²SCAN+U+rVV10 (U = 2.5 eV on Fe)", "starting_structure": "a calculated one from the Alexandria database"}, "ground_state": {"method": "r²SCAN+U+rVV10", "program": "dft", "energy_above_hull_meV_per_atom": 76, "band_gap_eV": 2.99, "magnetic_order": "antiferromagnetic", "kind_of_order_is_decided_in_this_method": false}, "notes_on_the_results": {"notes": ["The remaining notes are on the crystal's structure and ground state.", "The crystal's relaxation moved far from the starting structure.", "The crystal's relaxation began in space group R-3 with 12 atoms in the primitive cell, and didn't keep that symmetry.", "The magnetic order is undecided, since the lowest states are too close to rank with confidence.", "The gap depends on the order: in r²SCAN+U+rVV10 and on the same k-points, another state, with a net moment of 8.0 μB per formula unit, has a gap that is 0.19 eV narrower."]}, "run_times": {"this_property": ["HSE06 single point with band energies (12 atoms, 24 k-points, bands at 6 k-points, spin-polarised): 37 s on 16 vCPUs (AMD EPYC)."]}}